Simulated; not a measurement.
{"formula": "NaMnIn2Cl5", "space_group": "Cmc2_1", "property": "refractive index and optical absorption", "method": {"name": "r²SCAN+U+rVV10 by independent particles, moved to HSE06's gap, without excitons, local fields, phonons or spin–orbit coupling", "program": "dft", "known_error": "We have no test on magnets, and in our tests on 54 other crystals with direct gaps over 1.2 eV, it missed the refractive index measured below the gap by 3% on average."}, "notes": ["In a magnet one shift for all transitions is crude, and those within an ion's own shell, which colour many such crystals, are missing.", "Spin–orbit coupling, which is left out, may change the gap and this spectrum.", "The onsets share the error of HSE06's gap. We have no test on such magnets, and in our tests on 44 magnetic insulators of 3d metals HSE06 missed the measured gap by 0.7 eV on average.", "The remaining notes are on the crystal's structure and ground state.", "In our tests on five chlorides and bromides, the gap in r²SCAN with a U was up to 1.5 eV too narrow.", "r²SCAN+U+rVV10 can choose the wrong magnetic order, or give one to a crystal that really has none."], "caution": "The crystal's structure or ground state is in some doubt; see the notes after the results.", "values": {"refractive_index_at_long_wavelengths": 2.02, "electronic_permittivity": 4.07, "refractive_index_at_589_nm": 2.11, "refractive_index_at_589_nm_by_polarisation": {"along a": 2.14, "along b": 2.11, "along c": 2.09}, "birefringence_at_long_wavelengths": 0.021, "birefringence_at_589_nm": 0.046, "abbe_number": 13, "onset_of_direct_absorption_at_1_per_μm_eV": 3.2, "onset_above_band_gap_eV": 0.02, "onset_of_direct_absorption_at_10_per_μm_eV": 3.93, "direct_absorption_at_589_nm_per_μm": 0, "efficiency_of_an_ideal_solar_cell_0.5_μm_thick_by_direct_absorption_percent": 2.8}, "structure": {"cell": {"a": 4.047, "b": 17.22, "c": 13.424}, "sites": [["Na", "4a", 0, 0.2128, 0], ["Mn", "4a", 0, 0.4787, 0.4373], ["In", "4a", 0, 0.1106, 0.6754], ["In", "4a", 0, 0.1583, 0.2909], ["Cl", "4a", 0, 0.0477, 1.0345], ["Cl", "4a", 0, 0.2813, 0.6397], ["Cl", "4a", 0, 0.3391, 0.3738], ["Cl", "4a", 0, 0.3795, 0.9977], ["Cl", "4a", 0, 0.4765, 0.7679]], "relaxed_in": "r²SCAN+U+rVV10 (U = 1.7 eV on Mn)", "starting_structure": "a calculated one from the Alexandria database"}, "ground_state": {"method": "r²SCAN+U+rVV10", "program": "dft", "energy_above_hull_meV_per_atom": 48, "magnetic_order": "antiferromagnetic"}, "notes_on_the_results": {"notes": ["Every transition is moved up by 0.48 eV, which makes the least direct gap 3.18 eV, as in HSE06. That is also its band gap.", "The transition across r²SCAN+U+rVV10's least direct gap is forbidden or nearly so: its Kane energy 2|p|²/m is under 0.01 eV. The first transition at that point whose mean Kane energy is 1 eV or more lies 0.03 eV higher.", "Some polarisation reaches 1 per μm at 3.18 eV, and at 3.66 eV all of them do, a spread of 0.48 eV. By axis, it is first reached at 3.18 eV along a, 3.66 eV along b and 3.55 eV along c.", "Up to 10 eV, the mean ε₂, smoothed by 0.1 eV, has peaks of 4.2 at 5.1 eV and 5.2 at 6.5 eV.", "Sunlight (AM1.5G) offers 1.1 mA/cm² above the band gap of 3.18 eV, of which a film 500 nm thick on a mirror, with no reflection at its front, absorbs 1.1. With only the radiative loss of a perfect absorber with that gap, a film's efficiency would be 2.8%.", "The remaining notes are on the crystal's structure and ground state.", "The crystal's relaxation moved far from the starting structure."]}, "run_times": {"this_property": ["HSE06 single point with band energies (36 atoms, 6 k-points, bands at 7 k-points, spin-polarised): 2.2 min on 32 vCPUs (Intel Xeon).", "PBEsol+U single point (36 atoms, 4 k-points, spin-polarised): 27 s on 4 vCPUs (Intel Xeon).", "HSE06 single point (36 atoms, 6 k-points, spin-polarised): 43 s on 32 vCPUs (Intel Xeon).", "r²SCAN+U+rVV10 single point with independent-particle optics (36 atoms, 48 k-points, 24-point k-mesh for the optics, 358 bands, k·p interpolation between the k-points, spin-polarised): 7.1 min on 16 vCPUs (Intel Xeon).", "r²SCAN+U+rVV10 single point with independent-particle optics (36 atoms, 48 k-points, 1 k-point for the optics, 93 empty bands, spin-polarised): 4.7 min on 16 vCPUs (Intel Xeon).", "Together these used 4.7 vCPU-hours."]}}